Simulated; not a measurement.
{"formula": "V2RhC", "space_group": "R3m", "property": "optical response and colour of a metal", "method": {"name": "r²SCAN", "program": "dft", "known_error": "In our tests on 21 metals, its reflectance near 633 nm missed the measured one by 4 percentage points in the median, but by 19 to 28 in copper, TiN and AuAl₂, and in an earlier test by 38 in VN."}, "notes": ["The spectrum is that of independent particles, without local fields or spin–orbit coupling. The free electrons' damping isn't calculated, but taken as 0.1 eV. The transitions between bands are smeared by 0.1 eV, and their lifetimes, which would smooth peaks and dips, are left out.", "A reflectance is a flat surface's at normal incidence, and the colour is that of its mirror reflection in daylight. They and ε are means over polarisations. The film is free-standing and has that mean ε, and the sunlight is AM1.5G. The sphere is far smaller than the wavelength, and a value for a range is a mean over photon energy.", "The lowest plasmon is taken as the first energy at which ε₁ rises through zero with an ε₂ under 2, or under 5 if that zero is sharp. The strongest peak of energy loss can lie far higher. Over 8 eV ε₁ often grazes zero, so the plasmon can be many eV wide, and another zero could have counted. Its energy hasn't been tested against measurement."], "values": {"unscreened_plasma_energy_of_free_electrons_eV": 4.06, "least_unscreened_plasma_energy_over_polarisations_eV": 2.59, "polarisation_of_plasmon_and_onset": "across c", "lowest_plasmon_eV": 11.84, "interband_onset_eV": null, "reflectance_percent": {"450 nm": 61, "550 nm": 62, "633 nm": 67, "650 nm": 67}, "permittivity_at_633_nm": {"ε1": -9.9, "ε2": 32}, "interband_ε2": {"0.5 eV": 85, "0.75 eV": 107, "1 eV": 56, "1.25 eV": 52, "1.5 eV": 47, "2 eV": 30, "3 eV": 18, "5 eV": 11}, "plasmonic_quality_−ε1/ε2_at_633_nm": 0.31, "colour_CIELAB": {"L*": 84, "a*": 0, "b*": 2, "C*": 2}, "sunlight_absorbed_by_an_opaque_piece_percent": 33, "daylight_through_a_10_nm_film_percent": 14, "width_of_hyperbolic_range_eV": 0.0, "absorption_of_a_small_sphere_in_water_um2_per_um3": {"400 to 700 nm": 11, "700 to 1350 nm": 3.0}, "mean_interband_ε2_from_800_to_2500_nm": 70}, "structure": {"cell": {"a": 2.853, "c": 19.343}, "sites": [["V", "3a", 0, 0, 0], ["V", "3a", 0, 0, 0.2164], ["Rh", "3a", 0, 0, 0.44], ["C", "3a", 0, 0, 0.6081]], "relaxed_in": "r²SCAN", "starting_structure": "a calculated one from the Alexandria database"}, "ground_state": {"method": "r²SCAN", "program": "dft", "energy_above_hull_meV_per_atom": 28, "magnetic_order": "none"}, "notes_on_the_results": {"notes": ["The free electrons' plasma energy is 4.06 eV (4.6 across c and 2.6 along c). The plasmon is given for light polarised across c, where the crystal conducts best. That polarisation's ε₁ first rises through zero at 0.48 eV, but with an ε₂ of 87 that is too damped to count as a plasmon. The lowest zero that is sharp, or has little loss, is the plasmon at 11.84 eV.", "Up to 8 eV, the mean ε₂ of the transitions between bands has a local peak of 108 at 0.7 eV. For light polarised across c, the ε₂ of the transitions between bands is already over 1 at 0.3 eV, the lowest energy that is looked at, so no onset is given. A clear window, in which it stays under 1 just above the plasmon, is looked for only where the plasmon lies under 5 eV.", "At 633 nm, depending on the polarisation, it reflects 69% across c and 63% along c, a contrast of 6 points.", "The absorption of a small sphere of it in water has no strong, clear peak between 0.5 and 5 eV, but rises to 50 μm² per μm³ by 5 eV. The sphere's plasmon needs ε₁ near −3.5 and a small ε₂.", "From 1.34 eV to 1.52 eV, ε₁ is negative for one polarisation and positive for another, and that is the widest of several such stretches. But to count as hyperbolic it has to be larger in size than ε₂ in both, and no such range is 0.05 eV wide. Within that stretch it comes nearest at 1.36 eV, where ε is −3.5 + 61i across c and 2.5 + 44i along c."]}, "run_times": {"this_property": ["r²SCAN single point with independent-particle optics (4 atoms, 1,350 k-points, 57 bands, k·p interpolation between the k-points): 56 s on 4 vCPUs (Intel Xeon)."]}}